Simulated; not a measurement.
{"formula": "Er2Zn17", "space_group": "R-3m", "property": "orbital make-up of the electronic states", "method": {"name": "r²SCAN, with Löwdin's projections of the states", "program": "our DFT code", "known_error": "In our tests on 61 crystals, our DFT code and VASP agreed within 0.05 eV on a centre and 1 point on a share nine times in ten, but another choice of orbitals often changes a share by 10 to 60% of itself, and typically moves a centre by 0.1 eV, or by 0.3 for an early metal's d and 0.7 for a metal's p."}, "notes": ["Our DFT code projects the states on free atoms' orbitals, made orthogonal by Löwdin's method, and our own script averages over energy, so counts and shares are approximate.", "A shell's centre is the mean energy of the middle 80% of its filled states, over all its element's atoms, and its marks are the means around their 10% and 90% points. Its count includes its share of the bonds, so a formally empty shell has one too.", "In our tests against measurement (in arXiv:1505.05245 and arXiv:2007.11150), r²SCAN put the d states of Zn and Cd 1.6 to 3.2 eV too high.", "Energies are from the Fermi level, and states are counted down to −17 eV. A shell may have gaps between its marks, so its centre is a mean and needn't be a level. Weight in a distant band can pull a mark far out, and the centre too.", "Densities of states are of both spins, and are converged to about 5%, except beside narrow peaks and in dips. Those at the Fermi level are averaged over about 0.1 eV, so beside a steep edge they take in its tail.", "The d shell of Er is wide enough to take in part of the neighbours' states, so its weight in the filled states and at the Fermi level can be too high.", "The remaining notes are on the crystal's structure and ground state.", "Er is calculated as trivalent, with its 4f electrons held in the core, so their moment and levels are left out. Its PAW file is pslibrary's, regenerated with an added f projector that was set by agreement with VASP."], "caution": "Some of these results are doubtful; see the notes after them.", "structure": {"cell": {"a": 8.816, "c": 12.934}, "sites": [["Er", "6c", 0, 0, 0.3349], ["Zn", "6c", 0, 0, 0.0996], ["Zn", "9d", 0.5, 0, 0.5], ["Zn", "18f", 0.2973, 0, 0], ["Zn", "18h", 0.1622, 0.8378, 0.4861]], "relaxed_in": "r²SCAN", "starting_structure": "a measured one from the Crystallography Open Database"}, "values": {"filled_shells": {"Er 5d": {"electrons_per_atom": 3.1, "centre_eV": -2.23, "lower_mark_eV": -6.9, "upper_mark_eV": -0.4}, "Zn 3d": {"electrons_per_atom": 10.0, "centre_eV": -7.82, "lower_mark_eV": -8.6, "upper_mark_eV": -7.2}}, "states_at_the_fermi_level_per_eV_per_atom": 0.21, "mean_states_per_eV_per_atom_in_ranges_from_the_fermi_level": {"−1.5 to 0 eV": 0.32, "−0.3 to 0 eV": 0.25, "0 to 0.3 eV": 0.19, "0 to 1.5 eV": 0.2}, "shares_at_the_fermi_level_percent": {"Er 5d": 33, "Zn 3d": 2, "the rest": 65}, "states_at_the_fermi_level_per_eV_per_atom_of_its_element": {"Er 5d": 0.65, "Zn 3d": 0.006}}, "ground_state": {"method": "r²SCAN", "program": "our DFT code", "energy_above_hull_meV_per_atom": 0, "magnetic_order_without_4f_moments": "none"}, "notes_on_the_results": {"notes": ["Within 1.5 eV of the Fermi level the density of states, per eV and atom and averaged over about 0.1 eV, is highest (0.39) at −1.35 eV. Within 1.5 eV of the Fermi level it is lowest (0.15) at +0.70 eV.", "The rest of the states lies in shells that aren't named, such as most elements' outer s, or in no orbital, as between the atoms. At the Fermi level it is so large that the named shells are a poor description. Most metals' empty p shells aren't projected on, so their neighbours' counts and shares take in part of that weight."]}, "run_times": {"this_property": ["Our DFT code, r²SCAN single point with density of states (19 atoms, 6×6×6 k-mesh, 10×10×10 k-mesh for the density of states): 48 s on 16 vCPUs (AMD EPYC)."]}}